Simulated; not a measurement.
{"formula": "La2Pd3PtP4", "space_group": "P-4m2", "property": "band gap", "method": {"name": "HSE06, without phonons or spin–orbit coupling, but for the values that name the coupling", "program": "dft", "known_error": "In our tests HSE06 closed several narrow gaps, of up to 0.3 eV, and an optical one of 0.75 eV. A zero can also be false where the real crystal has a lower symmetry."}, "values": {"band_gap_eV": 0.0, "band_gap_with_spin_orbit_eV": 0.0}, "structure": {"cell": {"a": 4.353, "c": 9.516}, "sites": [["La", "2g", 0, 0.5, 0.2551], ["Pd", "1a", 0, 0, 0], ["Pd", "2g", 0, 0.5, 0.6137], ["Pt", "1b", 0.5, 0.5, 0], ["P", "1c", 0.5, 0.5, 0.5], ["P", "1d", 0, 0, 0.5], ["P", "2g", 0, 0.5, 0.8697]], "relaxed_in": "r²SCAN", "starting_structure": "a calculated one from the Alexandria database"}, "ground_state": {"method": "r²SCAN", "program": "dft", "energy_above_hull_meV_per_atom": 101, "band_gap_eV": 0.0, "band_gap_with_spin_orbit_eV": 0.0, "magnetic_order": "none"}, "notes_on_the_results": {"notes": ["When HSE06 is made self-consistent with spin–orbit coupling, there is still no gap."]}, "run_times": {"this_property": ["HSE06 single point with band energies (10 atoms, 72 k-points, bands at 6 k-points): 26 s on 16 vCPUs (AMD EPYC).", "r²SCAN+SOC single point with band energies (10 atoms, 144 k-points, with a search for the band edges over many further k-points): 18 s on 16 vCPUs (AMD EPYC).", "HSE06+SOC single point with band energies (10 atoms, 72 k-points, bands at 3 k-points): 2.5 min on 16 vCPUs (AMD EPYC).", "Together these used 53 vCPU-minutes."]}}